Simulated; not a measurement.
{"step": "AlH3(N(CH3)3)* → AlH3* + N(CH3)3*", "covered_by": "tmm*, 2 in the cell, or 1.9 a nm²", "abbreviations": {"tmm": "trimethylenemethane, C4H6"}, "face": "RuAl(100)", "about": "Part of a network of reactions for the thermal atomic layer deposition of RuAl on itself. The slab was cut from the crystal at rev-vdW-DF2's lattice (a = 2.993 Å), and is 8.8 Å thick, with its lowest 57% of atoms held and Al outermost. In rev-vdW-DF2 it had the lowest surface energy of 8 endings of 5 low-index faces that aren't polar, each in its smallest cell, at chemical potentials midway between those of the film's equilibria with its two neighbouring solids. In rev-vdW-DF2's tests of this slab with Cl, CO and an adatom, a finer k-mesh than the energies' moved an energy of adsorption by up to 0.02 eV (0.9%), a wider cell (where the site was the same) by 0.02 eV (0.9%), and more held layers by 0.02 eV (1.2%), where the percentages are of those energies' mean size.", "method": "Plane-wave PAW DFT in our DFT code. rev-vdW-DF2 made the structures and vibrations, from starts that learned potentials proposed, and r²SCAN+rVV10, optB88-vdW and RPBE are single points on those structures. optB88-vdW is close kin to rev-vdW-DF2, so their agreement shows little. RPBE has no dispersion, so it binds large fragments too weakly, to the slab and to each other. A star marks what is adsorbed. Energies are electronic, with no zero-point energy unless they say so. PET-MAD ran with D3 dispersion. The slab is Al48Ru36, with its lowest 48 atoms held, in a cell of 1.07 nm² by 27.5 Å, with a dipole correction. Its k-mesh is 2×2 shifted for structures and 3×3 for energies, which are extrapolated from a Gaussian smearing of 0.2 eV. Each energy had a search for lower electronic states. rev-vdW-DF2's also tested for a magnet, and the other methods have spin only where it found one. In a bond or a structure the slab's atoms are marked (s) and the layer's (l), and z is from the slab's highest atom under the layer alone. Atoms count as bonded within 1.22 times the sum of their covalent radii plus 0.1 Å, and hollows of different stacking aren't told apart. Wavenumbers are with the slab held still, so by the reduced mass the stretch of a bond to one of its atoms is too low, by up to about half where that atom is much the lighter. The layer is held still too, so the stretch of a heavy atom's bond to one of its light atoms can be several times too low. The layer's copies are spectators, and whatever the equation names is added to them. Every structure has that same count, which stay whole on the slab but are arranged anew, and its energy is taken against the layer alone, as its own search arranged it, which needn't be the lowest way. What is added can squeeze the spectators into the rest of a small cell, which can cost more than on a wide face at this coverage. Only a metal atom that is added, bare or in a complex, may bond to spectators, and not if one of its ligands is their like. Any other bond to one counts as another species, and so as another step. Whether such a layer would form, or last at a process's temperature, isn't tested here. Each reactant and product is at its lowest found, in a cell of its own with the whole layer. But AlH3(N(CH3)3)* was sought by landing the free molecule, so a lower form may lie behind a barrier. A path may pass through such a form, and the values still count from the given one.", "the_layer_alone_in_rev-vdW-DF2": {"copies_by_their_bonds": {"C to 1 Al (×3)": 2}}, "search": "The learned potential PET-MAD began 18 scans and 40 guesses with the bonds half made, tried tops in 80 further arrangements of the spectators, and refined the lowest. DFT tried 4 of its lowest paths, and a lower one may exist. Moves between sites, of the spectators too, are taken to be faster than the step.", "known_errors": ["Against 15 barriers of small molecules on Ru, Rh, Ir and NiAl, derived from measurements (three are those of functionals that match molecular beams, one of them RPBE), the mean absolute error was 0.41 eV (46% of the mean size) in rev-vdW-DF2, 0.50 (55%) in r²SCAN+rVV10, 0.35 (39%) in optB88-vdW and 0.16 (18%) in RPBE. On average rev-vdW-DF2 put the 7 from the gas 0.56 eV (77%) too low, the 5 splittings on the surface 0.29 eV (31%) too low and the 3 recombinations 0.28 eV (22%) too high. In rev-vdW-DF2, 29 differences between them of over 0.2 eV (0.87 on average) were 58% off, and 86% had the right sign. So rev-vdW-DF2 missed our pass mark (0.2 eV and 25%, with differences under 50% off and 85% right in sign). RPBE met it. Trends between faces are barely tested. No measured case had a halogen, a precursor or a large ligand, or was on Mo or a silicide.", "In all 26 whole reactions that were checked against tabulated enthalpies (of metal halides, carbonyls and RuO₄), all four methods put the way from the gaseous precursor to the film too far uphill, by a mean 1.6 to 1.9 eV a molecule (47% to 57% of the mean size). Their spread doesn't show this error, and how it's shared among the steps is unknown.", "That check is of clean faces. Among spectators only two values were checked, water's binding among O on Ru and CO's barrier to burning among O on Rh (with 0.44 of a layer, against the measured 0.5), and the mean absolute error was 0.18 eV (20% of the mean size) in rev-vdW-DF2, 0.33 (37%) in r²SCAN+rVV10, 0.18 (21%) in optB88-vdW and 0.27 (30%) in RPBE. These are too few for a pass.", "A lower arrangement may exist. A fragment that is no step's reactant has seldom had such a start.", "Of 161 random states and tops on covered faces, a search twice as long from another seed found one lower by over 0.1 eV for 29 (18%), by 1.12 eV at most, and only a higher one for 25. It found one for 1 of the 2 that had none.", "In 14 random cases with no spin in the narrower cells, VASP's r²SCAN+rVV10 gave the saddles' heights over their two ends within 0.008 eV of this program's on average (1.0% of their mean size), and 0.04 eV at worst."], "outcome": "In DFT a rough band between a minimum of the reactants and one of the products showed no saddle above both, so the top is the highest minimum on it.", "top_above_the_reactants_eV": {"covered": {"rev-vdW-DF2": 0.92, "r²SCAN+rVV10": 1.08, "optB88-vdW": 0.92, "RPBE": 0.63, "range": "0.45 eV, 51% of their mean size (0.16 eV without RPBE)"}, "clean": {"rev-vdW-DF2": 0.75, "r²SCAN+rVV10": 0.89, "optB88-vdW": 0.74, "RPBE": 0.61}}, "top_above_the_free_molecule_eV": {"covered": {"rev-vdW-DF2": -1.23, "r²SCAN+rVV10": -1.28, "optB88-vdW": -1.25, "RPBE": -0.43, "range": "0.85 eV, 81% of their mean size (0.05 eV without RPBE)", "signs": "agree"}, "clean": {"rev-vdW-DF2": -1.35, "r²SCAN+rVV10": -1.44, "optB88-vdW": -1.33, "RPBE": -0.67}}, "rise_of_the_top_from_the_clean_face_eV": {"rev-vdW-DF2": 0.13, "r²SCAN+rVV10": 0.16, "optB88-vdW": 0.08, "RPBE": 0.24, "range": "0.16 eV, 105% of their mean size (0.08 eV without RPBE)", "signs": "agree"}, "entrance": "PET-MAD pressed the molecule through the layer onto the slab and lifted it off in several ways, and DFT relaxed only the highest point of the lowest one or two, with the height of its centre held and springs that keep its bonds from stretching far, which can raise it. A point whose layer then moved by over 0.8 Å is passed over, so the easiest way in may be lower. It lay 3.2 Å from the slab, and at -0.40 eV against the free molecule in rev-vdW-DF2. So no clear barrier over the gas was seen, but the potential may hide one further in.", "rates": {"about": "By transition-state theory, at kT/h over the highest in free energy of the top and the two sides, with no tunnelling, diffusion or count of equivalent paths. Where two fragments meet, a constant is per site, and is to be multiplied by both coverages. The adsorbate's atoms vibrate harmonically on a rigid slab, with imaginary modes and those under 50 cm⁻¹ raised to that, which understates the entropy of what is loosely bound. They leave out the layer's own vibrations and the entropy of its arrangements. The products apart have no energy here, so no rise to them is counted.", "°C": [200, 300, 400], "forward": {"rev-vdW-DF2_zero_point_change_to_the_top_eV": -0.11, "rev-vdW-DF2_prefactor_over_the_top_at_300_°C_per_s": "2.5e+14", "log10_rate_constant_per_s": {"rev-vdW-DF2": [5.6, 7.3, 8.5], "r²SCAN+rVV10": [3.9, 5.9, 7.3], "optB88-vdW": [5.6, 7.3, 8.5], "RPBE": [8.7, 9.8, 10.6], "range": [4.8, 3.9, 3.3], "range_without_RPBE": [1.7, 1.4, 1.2]}}, "from_the_gas": {"about": "Of an ideal gas that is trapped at every collision, and then either leaves or takes this step, on 15 sites a nm². It assumes a free way to where the path begins, which may be a ready hole in the layer, so the real chance may be orders of magnitude lower.", "collisions_per_site_and_s_at_10_Pa": [8600.0, 7800.0, 7200.0], "log10_chance_per_collision_if_the_way_in_is_free": {"rev-vdW-DF2": [0.0, 0.0, 0.0], "r²SCAN+rVV10": [0.0, 0.0, 0.0], "optB88-vdW": [0.0, 0.0, 0.0], "RPBE": [-0.1, -0.2, -0.4], "range": [0.1, 0.2, 0.4], "range_without_RPBE": [0.0, 0.0, 0.0]}}}, "in_rev-vdW-DF2": {"apart": {"AlH3(N(CH3)3)*": "Al to 4 Al and 1 Ru; H to 1 Al (×3)"}, "along_the_path": {"before": {"eV_against_the_top_on_the_structures_mesh": -0.87, "parting_Al1–N6_Å": 2.12, "bonded": "Al to 4 Al and 1 Ru; H to 1 Al (×3)"}, "top": {"eV_against_the_top_on_the_structures_mesh": 0.0, "parting_Al1–N6_Å": 4.03, "bonded": "Al to 4 Al and 1 Ru; H to 1 Al (×3)"}, "after": {"eV_against_the_top_on_the_structures_mesh": 0.0, "parting_Al1–N6_Å": 4.03, "bonded": "Al to 4 Al and 1 Ru; H to 1 Al (×3)"}}, "at_the_top": {"bonds_to_the_slab_Å": {"Al1–Al(s)": [2.58, 2.63, 2.63, 2.73], "Al1–Ru(s)": [2.62], "H15–Al(s)": [1.84], "H16–Al(s)": [1.82], "H17–Al(s)": [1.82]}, "own_bonds_Å": {"C2–N6": 1.46, "N6–C7": 1.46, "N6–C11": 1.46, "Al1–H15": 1.76, "Al1–H16": 1.73, "Al1–H17": 1.77}, "bader_charge_e": -0.75, "bader_charges_e": {"Al1": 1.73, "C2": 0.33, "N6": -0.96, "C7": 0.33, "C11": 0.34}, "work_function_eV": {"the_layer_alone": 3.76, "with_it": 3.78}, "wavenumbers_cm-1": "32 43 57 61 79 94 218 250 259 273 274 285 374 415 420 576 584 714 818 824 995 1023 1028 1032 1080 1083 1121 1164 1254 1254 1257 1288 1348 1387 1389 1416 1427 1428 1433 1445 1454 1458 2810 2811 2825 2948 2961 2974 3005 3007 3022", "to_the_nearest_spectators_Å": ["H3–H(l) 2.25", "H9–H(l) 2.48"], "structure_Å": "Al1 0.00 0.00 1.26; C2 2.67 1.53 4.23; H3 3.50 2.17 3.87; H4 1.75 1.82 3.70; H5 2.53 1.74 5.31; N6 2.97 0.13 3.97; C7 4.24 -0.26 4.57; H8 4.22 -0.17 5.68; H9 4.47 -1.30 4.32; H10 5.05 0.38 4.19; C11 1.90 -0.72 4.45; H12 1.79 -0.67 5.56; H13 2.09 -1.77 4.17; H14 0.94 -0.41 4.01; H15 -0.25 1.71 1.60; H16 -1.66 -0.31 1.61; H17 0.41 -1.68 1.64; Ru(s) 0.06 -0.02 -1.37; Al(s) -0.37 2.18 -0.18; Al(s) 2.25 0.43 -0.23; Al(s) -2.12 -0.43 -0.15; Al(s) 0.49 -2.20 -0.10; H(l) 5.00 1.80 2.23; H(l) 3.68 -2.37 2.23"}}, "notes_on_the_results": {"doubts": ["Another path has a saddle in rev-vdW-DF2, at +0.82 eV from this top."]}, "run_times": ["a search for a fragment's layers with the learned potential PET-MAD (144 atoms): 2,945 s on 16 vCPUs (AMD EPYC).", "anneals by molecular dynamics, and relaxations with a learned potential, and not DFT (104 atoms): 141 s on one shared H100.", "relaxations with a learned potential, and not DFT (104 atoms): 1 s on one shared H100.", "rev-vdW-DF2 relaxation of a slab in our DFT code, 5 runs (104 atoms): 65 to 114 s each on 16 vCPUs (AMD EPYC, Intel Xeon).", "rev-vdW-DF2 single point on a slab in our DFT code, with a search for lower electronic states, 3 runs (104 to 121 atoms): 30 to 391 s each on 16 vCPUs (AMD EPYC).", "a search for a fragment's poses with the learned potential PET-MAD (101 atoms): 1,274 s on 16 vCPUs (AMD EPYC).", "a search for a step's saddles with the learned potential PET-MAD, 2 runs (101 to 121 atoms): 1,861 to 1,975 s each on 16 vCPUs (AMD EPYC).", "a search for a fragment's poses among spectators with the learned potential PET-MAD (121 atoms): 975 s on 16 vCPUs (AMD EPYC).", "rev-vdW-DF2 search for a saddle and its ends in our DFT code, with the learned potential PET-MAD choosing the steps (121 atoms): 1,600 s on 16 vCPUs (AMD EPYC).", "r²SCAN+rVV10 single point on a slab in our DFT code, with a search for lower electronic states, 2 runs (104 to 121 atoms): 132 to 215 s each on 16 vCPUs (AMD EPYC, Intel Xeon).", "optB88-vdW single point on a slab in our DFT code, with a search for lower electronic states, 2 runs (104 to 121 atoms): 57 to 107 s each on 16 vCPUs (AMD EPYC, Intel Xeon).", "RPBE single point on a slab in our DFT code, with a search for lower electronic states, 2 runs (104 to 121 atoms): 49 to 79 s each on 16 vCPUs (AMD EPYC, Intel Xeon).", "rev-vdW-DF2 force constants of an adsorbate by finite differences in our DFT code, 3 runs (121 atoms): 411 to 1,444 s each on 16 vCPUs (AMD EPYC, Intel Xeon)."]}